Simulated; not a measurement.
{"formula": "NaI", "space_group": "Fm-3m", "property": "the optical frequencies, with the atoms that move in each", "method": {"name": "lattice dynamics at Γ, starting from the crystal as relaxed in LAK", "program": "VASP 6.6.1", "run_in": "LAK", "as_run": ["VASP calculated the vibrations at Γ from displacements in LAK, for the relaxed crystal."], "in_general": "The harmonic frequencies at the zone centre of the primitive cell are calculated in the ground state's own method and magnetic order, for a metal or an insulator. They leave out the longitudinal shift, anharmonicity and the rest of the zone, so they can't show that a crystal is stable. Against 15 or more crystals' measurements, r²SCAN's and HSE06's highest frequency was typically 2 or 3% off, more if soft. Our DFT code gives the force constants, or VASP the forces on displaced atoms, from which our own scripts take them. The scripts impose the crystal's symmetry and the acoustic sum rule, and find the modes."}, "notes": ["VASP calculated the vibrations at Γ from displacements in LAK, for the relaxed crystal."], "structure": {"cell": {"a": 6.475}, "sites": [["Na", "4a", 0, 0, 0], ["I", "4b", 0.5, 0.5, 0.5]], "relaxed_in": "LAK", "starting_structure": "a measured one from the Crystallography Open Database"}, "values": {"lowest_optical_vibration_at_Γ_in_cm⁻¹": 107, "highest_vibration_at_Γ_without_the_longitudinal_shift_in_cm⁻¹": 107}, "notes_on_the_results": {"notes": ["Optical vibrations at Γ in cm⁻¹: 107 (×3). Its kinetic energy is 85% Na and 15% I. In a polar crystal these are the transverse frequencies.", "Each element's frequency in cm⁻¹, if one of its atoms moved in every primitive cell, all in step, with the other atoms held, as a root mean square over sites and directions: Na 99 and I 42. The root mean square of all the frequencies at Γ, with the three acoustic ones as zero, is 76 cm⁻¹."]}, "run_times": {"this_calculation": ["VASP, LAK forces in one displaced cell for Γ phonons, 4 runs (2 atoms, 5×5×5 k-mesh): 29 to 31 s each on 16 vCPUs (AMD EPYC), summing to 2.0 min."]}}